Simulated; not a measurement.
{"formula": "CdBr2", "space_group": "P6_3mc", "property": "second-order optical susceptibility", "method": {"name": "r²SCAN perturbation theory to third order, for the electrons at low frequency with the ions held, on the structure from r²SCAN+rVV10", "program": "The DFT code, with our own scripts for the figures over directions", "known_error": "In our tests on 17 crystals with gaps over 1.5 eV in r²SCAN, a main entry was typically 15% from the one measured with infrared light and at worst 3 times it, in NaNO₂, and small entries were far rougher."}, "notes": ["The response has local fields but no excitons, and keeps r²SCAN's own gap, which is about 3.5 eV on its k-mesh, though a mesh can miss the band edges.", "d is half of χ⁽²⁾, in Voigt's notation with x along a and z along c. Symmetry, and Kleinman's at low frequency, gives the entries that aren't listed, and all change sign in the inverted crystal.", "A powder's d is Kurtz and Perry's root mean square over orientations, which ignores phase matching. The largest d is a size, without its sign.", "Miller's ratio is the powder's d over the cube of the mean linear susceptibility.", "The remaining notes are on the crystal's structure and ground state.", "The gap of a halide in r²SCAN+rVV10 is typically 25 to 35% too narrow, by our tests."], "values": {"powder_d_pm_per_V": 0.68, "largest_d_with_pump_and_harmonic_polarised_alike_pm_per_V": 0.82, "light_polarised_for_that_d": "at θ = 44° from z, at any φ", "d_pm_per_V": {"d33": -0.6, "d31": -0.57}, "refractive_indices_for_light_polarised": {"across c": 2.014, "along c": 1.858}, "miller_ratio_pm_per_V": 0.029}, "measured": ["Measured on CdBr2 (R-3m): refractive index 2.027 (at 589 nm, middle principal value).", "Measured on CdBr2 (R-3m): refractive index 1.866 (at 589 nm, least principal value)."], "structure": {"cell": {"a": 3.98, "c": 12.567}, "sites": [["Cd", "2b", "1/3", "2/3", 0], ["Br", "2a", 0, 0, 0.1246], ["Br", "2b", "1/3", "2/3", 0.3753]], "relaxed_in": "r²SCAN+rVV10", "starting_structure": "a calculated one from the Materials Project"}, "ground_state": {"method": "r²SCAN+rVV10", "program": "dft", "energy_above_hull_meV_per_atom": 0, "magnetic_order": "none"}, "run_times": {"this_property": ["r²SCAN DFPT Raman tensors and χ⁽²⁾ with their ground state (6 atoms, 32 k-points, 243-point k-mesh for the density and further k-points of its own for the field's response): 73 s on 16 vCPUs (Intel Xeon)."]}}